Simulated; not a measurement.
{"formula": "V2Pd6Zn", "space_group": "Fmmm", "property": "plasma frequency and Fermi velocity", "method": {"name": "r²SCAN", "program": "The DFT code and BoltzTraP2 26.3.1", "known_error": "In our tests on 28 metals, its plasma frequencies missed the measured ones by 13% in the median and were mostly too high, most of all in the magnets Fe and FeSn, at 1.7 and 2.6 times the measured."}, "notes": ["BoltzTraP2 interpolated the bands from 2423 irreducible k-points. The sums over the Fermi surface are at 300 K, without spin–orbit coupling. The plasma frequency is Drude's, unscreened. All electrons are taken to have one mean free path λ, which isn't calculated. Correlations that make electrons heavier are left out.", "These are the figures of the magnetic order that is given, and can change much with that order."], "caution": "The crystal's structure or ground state is in some doubt; see the notes after the results.", "structure": {"cell": {"a": 4.469, "b": 8.783, "c": 13.409}, "sites": [["V", "8i", 0, 0, 0.3368], ["Pd", "8h", 0, 0.3427, 0], ["Pd", "16m", 0, 0.1556, 0.169], ["Zn", "4a", 0, 0, 0]], "relaxed_in": "r²SCAN", "starting_structure": "a calculated one from the Alexandria database"}, "values": {"plasma_frequency_eV": 2.5, "rms_fermi_velocity_1e5_m_per_s": 2.25, "resistivity_times_mean_free_path_1e-16_ohm_m2": 19.9, "lowest_plasma_frequency_eV": 2.43, "highest_plasma_frequency_eV": 2.61, "resistivity_times_mean_free_path_along_best_axis_1e-16_ohm_m2": 19.8, "resistivity_times_mean_free_path_along_worst_axis_1e-16_ohm_m2": 20.1}, "ground_state": {"method": "r²SCAN", "program": "dft", "energy_above_hull_meV_per_atom": 99, "magnetic_order": "antiferromagnetic"}, "notes_on_the_results": {"notes": ["The plasma frequency is 2.61 eV along b, 2.46 along a and 2.43 along c, with a root mean square of 2.50. On their own k-mesh, these sums have 0.69 states per eV and atom at the Fermi level.", "The resistivity times λ is 19.8 × 10⁻¹⁶ Ω m² along c, 19.8 along b and 20.1 along a, with a harmonic mean of 19.9.", "The remaining notes are on the crystal's structure and ground state.", "Only some starts reach its moments, and DFT often gives such a metal moments that the real one lacks, so this one's may not be real."]}, "run_times": {"this_property": ["r²SCAN single point with band energies, 23 runs (18 atoms, 384 k-points, spin-polarised): from 51 s (bands at 160 k-points) to 4.8 min (bands at 303 k-points) on 16 vCPUs, summing to 53 min.", "BoltzTraP2, band interpolation and Boltzmann transport, 5 runs (18 atoms, 18 bands): from 4 s (66 irreducible k-points) to 45 s (2,423 irreducible k-points) on 4 vCPUs (AMD EPYC), summing to 69 s.", "Together these used 14 vCPU-hours."]}}